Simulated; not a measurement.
{"subject": "A step of wet etching: the Si–Br bond of Si(SiH₃)₃–Br, attacked in water by water, with no further water molecules", "context": "The cluster is a free molecule that stands for one site of silicon after a halogen's etch, with no lattice to hold it. The etchant is met in rinses and every aqueous bath. Clusters and etchants are crossed systematically, so this needn't be a workable etch, and one step's rate isn't a film's etch rate.", "cluster_smiles": "[SiH3][Si:1]([SiH3])([SiH3])[Br:2]", "etchant_smiles": "[OH2:3]", "numbered_atoms": "1 is the centre, 2 leaves it, and 3 or an atom like it attacks. Protons on N, O, S and halogens are free to move, so the names are of the starting forms.", "total_charge": 0, "method": {"search": "A learned potential (OrbMol-v2), with a correction for the solvent that we fitted to DFT, searched at random for the complexes, intermediates and saddles, with protons passing directly or by way of the other molecules. It kept only paths on which the named etchant breaks the named bond, though a water may bind the centre too, and which leave the cluster's other bonds whole. So an attack by another of the molecules, on another bond or on a capping group may be faster. Most of that search ran on a quicker network that we taught to copy the potential, which then refined the lowest. All structures are closed shells, so no path by way of radicals, or of the solid's own electrons and holes, was searched.", "structures_and_vibrations": "B3LYP-D4 in PySCF, in a C-PCM continuum of water with SMD's radii (but at least 2 Å for metals), then converged the lowest candidates, followed each saddle downhill to both its ends by relaxations in short steps, and gave the vibrations, by differences of its forces. Its basis is def2-SVP on H to F, and def2-TZVP on heavier atoms without the main groups' f functions, with diffuse functions on N, chalcogens and halogens. Every structure, vibration and energy here is from DFT or beyond. ", "energies": "Final energies are single points by PySCF, in the def2-TZVPD basis with density fitting, in SMD's continuum of water at 25 °C, with SMD18's radii for Br and I and at least 2 Å for each metal. Elements past Kr have def2's scalar-relativistic core potentials, and there is no other relativity, no spin–orbit coupling and no counterpoise correction. The second continuum is C-PCM, with 1.2 times the van der Waals radii (1.32 Å for H, and at least 2.4 Å for metals) and no surface tensions. The values in a vacuum are on the same structures. There most ions with two or more negative charges don't bind their last electrons, which only the basis holds in. CCSD(T) is a composite estimate of its basis limit in a vacuum, with ωB97M-V's solvation energy added: Hartree–Fock in quadruple zeta, MP2's correlation extrapolated from triple and quadruple zeta (both by PySCF), and Psi4's DLPNO-CCSD(T) less its local MP2 in triple zeta, with its normal cut-offs, but for a tight one on pairs and looser ones on triples. The bases are jun-cc-pV(n+d)Z for H, B to F and Al to Cl, cc-pwCVnZ for the d block, and aug-cc-pwCVnZ less its highest diffuse shell for the heavier p block, with core potentials from Cu on. The d block's outer cores and the heavier p block's d shells are correlated, and other cores are frozen. On 14 small reactions of ours, the local approximation was 0.014 eV (0.6% of their mean size) from canonical CCSD(T) on average, and at most 0.04 eV (3%), and bound every complex a little too weakly.", "charges_and_bond_orders": "Charges, Wiberg's bond orders (both in intrinsic atomic orbitals) and frontier levels are ωB97M-V's in SMD. Atoms are numbered by their lines in that point's own structure, and angles are in degrees.", "free_energies": "A free energy adds to each method's energy the zero-point and thermal terms of a rigid rotor and harmonic oscillator, with Grimme's free-rotor entropy for soft modes, at 1 mol/L. Each state is the lowest arrangement that was found for it, with no symmetry number or entropy of conformers, so values are for one bond. Changes of conformer and of hydrogen bonds, the moves of protons away from an intermediate's centre or within the reactants' and products' complexes, and a metal's uptake of water are all taken to be fast.", "barriers_and_rates": "The barrier is the largest rise in free energy along the path, from the separate reactants, their complex, or any intermediate that is reached before that rise's top. B3LYP-D4, with estimated thermal terms, judges which minima off the path are so reached. But where such a minimum seemed deep enough to raise the barrier, and its way in lay within about 30 kJ/mol of that top, ωB97M-V at 25 °C settles it for all methods. Every method's barrier is along the path that is lowest by ωB97M-V, which needn't be its own lowest. Rates are Eyring's, with no tunnelling or recrossing. The continuum is that of pure water at 25 °C at every temperature, which is a rough stand-in for a hot or concentrated bath, and its own entropy is counted in the energy. Bringing molecules together costs a gas's entropy here, so a barrier from the separate reactants probably grows too fast with temperature, by roughly 15 kJ/mol in 100 K, and these rates give no reliable activation energy."}, "known_errors": "These calculations missed their check against measurements, in every method. On 31 measured rates of molecules in water, ωB97M-V's barriers are 13 kJ/mol (17%) off on average, which is over a hundredfold in rate. It orders 49 of 53 clearly different pairs of molecules' rates rightly, but its differences are about as far off as the measured ones are large. Against 19 etch rates of Si, Ge and their compounds, each taken as one site's barrier, it's 27 kJ/mol (30%) off, and orders only 16 of 21 clear pairs rightly, so it doesn't predict selectivities. Its 22 activation energies are 30 kJ/mol (51%) too low on average. No molecule tested an oxidation, fluoride's attack on Si, or any bond of Si or Ge but Si–O, and nothing tested HfO₂, ZrO₂, a low-k film or any III–V compound but AlN. In our own tests, three new searches in place of the one, with an earlier and less thorough way of following them up, moved 102 barriers by 4 kJ/mol (6%) on average, 13 of them by over 10, and by at most 26. Converging and vibrating the structures again in a triple-zeta basis on every atom moved 21 smaller cases' barriers by 1.2 kJ/mol (1.4%) on average, and by at most 4. The forces leave out the grid's response. Adding it, on a finer grid, moved 34 structures' free energies by 0.3 kJ/mol on average (0.4% of a typical barrier), and by at most 3.", "separate_reactants": {"about": "The zero of every level is the cluster alone at 1 mol/L, and the etchant together with its waters at 55.3 mol/L, each in the continuum.", "cluster": {"centre": "Si2", "centre's_charge": 0.14, "centre's_neighbours": [{"atoms": "Si2–Br5", "group": "Br, which leaves", "length_ang": 2.303, "bond_order": 0.86, "charge": -0.32, "hydrogen_bonds_accepted": 0}, {"atoms": "Si2–Si1", "group": "SiH₃", "length_ang": 2.346, "bond_order": 0.97, "charge": 0.42, "angle_from_the_leaving_atom": 106}, {"atoms": "Si2–Si3", "group": "SiH₃", "length_ang": 2.346, "bond_order": 0.97, "charge": 0.42, "angle_from_the_leaving_atom": 106}, {"atoms": "Si2–Si4", "group": "SiH₃", "length_ang": 2.346, "bond_order": 0.97, "charge": 0.42, "angle_from_the_leaving_atom": 106}], "highest_filled_eV": -9.547, "lowest_empty_eV": 0.407}, "etchant_with_its_waters": {"molecules": "H₂O", "highest_filled_eV": -11.678}}, "mechanism": "direct: no adduct of the new group was found to lie on the path", "lowest_path_found": [{"point": "the reactants' complex", "molecules": "Si₄H₉Br + H₂O", "free_energy_at_25_C_kJ_per_mol": {"ωB97M-V": 14.9, "PBE0-D3(BJ)": 19.5, "r²SCAN-D4": 18.0, "LC-ωPBE-D3(BJ)": 18.9, "CCSD(T)": 20.0, "ωB97M-V in C-PCM": 13.3}, "energy_without_thermal_terms_by_ωB97M-V_kJ_per_mol": -15.0, "centre": "Si2", "centre's_charge": 0.16, "centre's_neighbours": [{"atoms": "Si2–Br5", "group": "Br, which leaves", "length_ang": 2.35, "bond_order": 0.78, "charge": -0.38, "hydrogen_bonds_accepted": 0}, {"atoms": "Si2–Si1", "group": "SiH₃", "length_ang": 2.345, "bond_order": 0.98, "charge": 0.43, "angle_from_the_leaving_atom": 100}, {"atoms": "Si2–Si3", "group": "SiH₃", "length_ang": 2.347, "bond_order": 0.97, "charge": 0.43, "angle_from_the_leaving_atom": 105}, {"atoms": "Si2–Si4", "group": "SiH₃", "length_ang": 2.345, "bond_order": 0.98, "charge": 0.43, "angle_from_the_leaving_atom": 100}]}, {"point": "held point 1", "what": "No lower saddle was found for this part, in which Si2–O6 forms and Si2–Br5 breaks. In its place this is the structure relaxed with Si2–Br5 held apart, from which DFT falls to the bonded side when it's let go.", "force_left_on_that_bond_eV_per_ang": 0.09, "free_energy_at_25_C_kJ_per_mol": {"ωB97M-V": 103.3, "PBE0-D3(BJ)": 114.0, "r²SCAN-D4": 110.9, "LC-ωPBE-D3(BJ)": 112.7, "CCSD(T)": 117.4, "ωB97M-V in C-PCM": 93.6}, "energy_without_thermal_terms_by_ωB97M-V_kJ_per_mol": 70.2, "centre": "Si2", "centre's_charge": 0.37, "centre's_neighbours": [{"atoms": "Si2–Br5", "group": "Br, which leaves", "length_ang": 4.707, "bond_order": 0, "charge": -0.96, "hydrogen_bonds_accepted": 0}, {"atoms": "Si2–Si1", "group": "SiH₃", "length_ang": 2.353, "bond_order": 0.98, "charge": 0.42, "angle_from_the_leaving_atom": 118}, {"atoms": "Si2–Si3", "group": "SiH₃", "length_ang": 2.353, "bond_order": 0.98, "charge": 0.44, "angle_from_the_leaving_atom": 62}, {"atoms": "Si2–Si4", "group": "SiH₃", "length_ang": 2.354, "bond_order": 0.98, "charge": 0.44, "angle_from_the_leaving_atom": 62}, {"atoms": "Si2–O6", "group": "OH₂", "length_ang": 1.84, "bond_order": 0.53, "charge": -0.64, "hydrogen_bonds_accepted": 0, "angle_from_the_leaving_atom": 137}]}, {"point": "the products' complex", "molecules": "Si₄H₁₁O⁺ + Br⁻", "free_energy_at_25_C_kJ_per_mol": {"ωB97M-V": 45.5, "PBE0-D3(BJ)": 45.3, "r²SCAN-D4": 39.2, "LC-ωPBE-D3(BJ)": 48.8, "CCSD(T)": 53.5, "ωB97M-V in C-PCM": 39.4}, "energy_without_thermal_terms_by_ωB97M-V_kJ_per_mol": 21.9, "centre": "Si2", "centre's_charge": 0.39, "centre's_neighbours": [{"atoms": "Si2–Br5", "group": "Br, which leaves", "length_ang": 4.036, "bond_order": 0, "charge": -0.72, "hydrogen_bonds_accepted": 1}, {"atoms": "Si2–Si1", "group": "SiH₃", "length_ang": 2.351, "bond_order": 0.97, "charge": 0.41}, {"atoms": "Si2–Si3", "group": "SiH₃", "length_ang": 2.351, "bond_order": 0.98, "charge": 0.42}, {"atoms": "Si2–Si4", "group": "SiH₃", "length_ang": 2.349, "bond_order": 0.98, "charge": 0.42}, {"atoms": "Si2–O6", "group": "OH₂", "length_ang": 1.779, "bond_order": 0.58, "charge": -0.68, "hydrogen_bonds_accepted": 0}]}], "barrier": {"at_25_C_kJ_per_mol": {"ωB97M-V": 103.3, "PBE0-D3(BJ)": 114.0, "r²SCAN-D4": 110.9, "LC-ωPBE-D3(BJ)": 112.7, "CCSD(T)": 117.4, "ωB97M-V in C-PCM": 93.6}, "range_over_the_methods_kJ_per_mol": 23.8, "that_range_as_percent_of_ωB97M-V's_barrier": 23, "by_ωB97M-V_it_runs": "from the separate reactants to held point 1", "its_parts_by_ωB97M-V_kJ_per_mol": {"energy_in_a_vacuum": 274.5, "the_continuum": -204.3, "zero_point_energy": 10.2, "thermal_enthalpy": -1.9, "minus_T_times_entropy": 24.9}, "the_same_rise_by_the_structures'_B3LYP-D4_kJ_per_mol": 104.8}, "rates": [{"celsius": 25, "barrier_by_ωB97M-V_kJ_per_mol": 103.3, "log10_of_the_rate_per_second_in_pure_water": {"ωB97M-V": -5.3, "PBE0-D3(BJ)": -7.2, "r²SCAN-D4": -6.6, "LC-ωPBE-D3(BJ)": -7.0, "CCSD(T)": -7.8, "ωB97M-V in C-PCM": -3.6}}, {"celsius": 80, "barrier_by_ωB97M-V_kJ_per_mol": 108.0, "log10_of_the_rate_per_second_in_pure_water": {"ωB97M-V": -3.1, "PBE0-D3(BJ)": -4.7, "r²SCAN-D4": -4.2, "LC-ωPBE-D3(BJ)": -4.5, "CCSD(T)": -5.2, "ωB97M-V in C-PCM": -1.7}}, {"celsius": 160, "barrier_by_ωB97M-V_kJ_per_mol": 114.6, "log10_of_the_rate_per_second_in_pure_water": {"ωB97M-V": -0.9, "PBE0-D3(BJ)": -2.2, "r²SCAN-D4": -1.8, "LC-ωPBE-D3(BJ)": -2.0, "CCSD(T)": -2.6, "ωB97M-V in C-PCM": 0.3}}], "net_reaction": {"about": "That bond's reaction with the neutral reagent, between separate molecules in the continuum with no explicit water, each at 1 mol/L but for water, which is pure. Against eight measured equilibria, ωB97M-V's net reactions are 28 kJ/mol (109%) too favourable for the four in which HF replaces a borate's OH, and 6 (47%) off on average for the rest.", "smiles": "O + [SiH3][Si]([SiH3])([SiH3])Br >> Br + O[Si]([SiH3])([SiH3])[SiH3]", "free_energy_at_25_C_kJ_per_mol": {"ωB97M-V": 26.5, "PBE0-D3(BJ)": 33.8, "r²SCAN-D4": 24.9, "LC-ωPBE-D3(BJ)": 29.1, "CCSD(T)": 30.1, "ωB97M-V in C-PCM": 20.0}, "energy_without_thermal_terms_by_ωB97M-V_kJ_per_mol": 43.5}, "starts_in_the_search": 16435, "doubts": ["Some of these results are doubtful; see the notes after them."], "series": ["Si–Br, with H or SiH₃ on the centre, in which what changes is the number of SiH₃ groups on the centre", "Si(SiH₃)₃–Br with each etchant"], "structures_ang": {"the separate cluster": ["Si 1.921 -0.595 1.038", "Si -0.146 0.277 0.353", "Si -1.798 -1.371 0.111", "Si 0.032 1.670 -1.526", "Br -0.856 1.632 2.076", "H 1.742 -1.371 2.292", "H 2.877 0.517 1.278", "H 2.455 -1.486 -0.024", "H -1.923 -2.139 1.376", "H -3.098 -0.729 -0.208", "H -1.415 -2.291 -0.992", "H 0.496 0.867 -2.688", "H -1.294 2.265 -1.833", "H 1.008 2.754 -1.251"], "the reactants' complex": ["Si 2.354 -0.088 0.198", "Si 0.207 0.624 -0.417", "Si -0.987 -0.824 -1.827", "Si -1.053 1.733 1.221", "Br 0.774 2.452 -1.779", "O -0.503 -1.596 1.168", "H 3.130 -0.353 -1.043", "H 3.024 1.006 0.950", "H 2.343 -1.315 1.031", "H -2.361 -1.035 -1.304", "H -0.295 -2.135 -1.921", "H -1.084 -0.242 -3.192", "H -2.149 2.474 0.543", "H -1.641 0.813 2.225", "H -0.177 2.714 1.913", "H -0.133 -2.460 0.926", "H -1.448 -1.766 1.307"], "held point 1": ["Si 1.721 1.330 1.099", "Si 0.254 -0.107 -0.049", "Si -0.741 0.863 -1.947", "Si -1.112 -1.396 1.369", "Br -4.344 0.884 0.122", "O 1.329 -1.395 -0.805", "H 2.470 0.561 2.124", "H 2.666 1.953 0.139", "H 0.891 2.375 1.749", "H -1.779 -0.028 -2.513", "H -1.302 2.172 -1.546", "H 0.345 1.066 -2.943", "H -2.131 -2.136 0.591", "H -0.213 -2.357 2.063", "H -1.730 -0.484 2.358", "H 1.941 -1.191 -1.543", "H 1.733 -2.109 -0.269"], "the products' complex": ["Si -0.982 -1.638 1.362", "Si 0.028 0.095 0.135", "Si -0.968 0.466 -1.963", "Si 0.285 2.082 1.361", "Br 1.954 -2.133 -2.625", "O 1.691 -0.418 -0.235", "H -2.374 -1.225 1.671", "H -0.235 -1.867 2.625", "H -0.993 -2.885 0.555", "H -0.013 1.161 -2.861", "H -1.444 -0.795 -2.577", "H -2.131 1.351 -1.694", "H -1.065 2.522 1.793", "H 1.136 1.830 2.551", "H 0.909 3.127 0.510", "H 2.337 -0.600 0.476", "H 1.866 -1.072 -1.084"]}, "notes_on_the_results": {"doubts": ["The highest point of the climb is held point 1, and no saddle, so the barrier is only a rough one."]}, "run_times": ["search by a learned potential (OrbMol-v2) plus a model of solvation, 3 runs (14 to 17 atoms): 21 to 780 s each on 16 vCPUs (AMD EPYC, Intel Xeon).", "convergence of saddles, with the descents to their ends, by B3LYP-D4 in C-PCM water, in PySCF, 2 runs (17 atoms): 180 to 458 s each on 8 vCPUs (AMD EPYC).", "relaxation of the lowest candidates by B3LYP-D4 in C-PCM water, in PySCF, 3 runs (14 to 17 atoms): 30 to 225 s each on 8 vCPUs (AMD EPYC, Intel Xeon).", "vibrations by B3LYP-D4 in C-PCM water, in PySCF, 5 runs (14 to 17 atoms): 125 to 313 s each on 16 vCPUs (AMD EPYC, Intel Xeon).", "search by a learned potential (OrbMol-v2) plus a model of solvation, 2 runs (2 to 3 atoms): 10 to 18 s each on 4 vCPUs (AMD EPYC).", "relaxation of the lowest candidates by B3LYP-D4 in C-PCM water, in PySCF, 3 runs (2 to 15 atoms): 16 to 36 s each on 4 vCPUs (AMD EPYC).", "vibrations by B3LYP-D4 in C-PCM water, in PySCF, 2 runs (2 to 3 atoms): 7 s each on 4 vCPUs (AMD EPYC).", "def2-TZVPD single points in PySCF, in four functionals in SMD water, and in ωB97M-V also in C-PCM and a vacuum, 7 runs (2 to 17 atoms): 16 to 351 s each on 4 vCPUs (AMD EPYC, Intel Xeon)."]}